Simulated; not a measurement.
{"formula": "NH4Ti(C2O4)2·2H2O", "space_group": "P6_422", "property": "band gap", "method": {"name": "HSE06, without phonons or spin–orbit coupling", "program": "dft", "known_error": "In our tests on seven magnetic oxides of Ti or V, HSE06's gap was 0.9 to 2.2 eV wider than the measured one."}, "notes": ["Whether the gap is direct is judged in the zone of the magnetic cell, which is twice as large as the crystal's primitive cell and folds its bands.", "Excitations within a partly filled d shell can absorb light far below this gap.", "The remaining notes are on the crystal's structure and ground state.", "r²SCAN+U+rVV10 can choose the wrong magnetic order, or give one to a crystal that really has none.", "A U can give moments to a compound with one d electron that really has none, as it does the metal SrVO₃, and VO₂, whose ions really pair."], "structure": {"cell": {"a": 8.891, "c": 10.885}, "sites": [["N", "3a", 0, 0, 0], ["H", "12k", 0.0261, 0.105, 0.721], ["H", "12k", 0.101, 0.3639, 0.8203], ["Ti", "3c", 0.5, 0, 0], ["C", "6j", 0.211, 0.422, 0.5], ["C", "6j", 0.3091, 0.6182, 0.5], ["O", "6h", 0.2494, 0, 0.5], ["O", "12k", 0.0753, 0.3487, 0.4369], ["O", "12k", 0.2386, 0.5498, 0.2244]], "relaxed_in": "r²SCAN+U+rVV10 (U = 1.4 eV on Ti)", "starting_structure": "a measured one from the Crystallography Open Database"}, "values": {"band_gap_eV": 2.83, "gap_type": "indirect", "least_direct_gap_eV": 2.87, "sizes_of_the_largest_moments_within_atomic_spheres_μB": {"Ti": 0.73}}, "ground_state": {"method": "r²SCAN+U+rVV10", "program": "dft", "energy_above_hull_meV_per_atom": 64, "band_gap_eV": 1.84, "magnetic_order": "antiferromagnetic"}, "run_times": {"this_property": ["HSE06 single point with band energies (144 atoms, 4 k-points, bands at 1 k-point, spin-polarised): 69 s on 32 vCPUs (AMD EPYC)."]}}